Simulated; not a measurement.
{"formula": "SbSeI", "space_group": "Pnma", "property": "relaxed structure and ground state", "method": {"name": "MS2", "program": "VASP 6.6.1", "in_general": "The crystal is relaxed with density functional theory in VASP, a plane-wave PAW code, using MS2, a meta-GGA functional, with spin. DFT starts from a learned potential's guess (PET-MAD or PET-OMat) where that lies near the starting structure, and from the starting structure too where the guess goes far. A few collinear magnetic orders are tried wherever a moment survives, and the relaxation keeps the starting symmetry unless such an order lowers it. All this is at 0 K, for perfectly ordered crystals, without zero-point energy, spin–orbit coupling, a Hubbard U or long-range dispersion forces. VASP gives the energies, forces and stresses, and our own optimiser moves the atoms and the cell, with the stress corrected for the finite cutoff. In our tests, runs on one structure settled in states up to 0.17 eV per atom apart, and volumes were up to 8% too small.", "caveats": ["Spin–orbit coupling, which is left out, may narrow this gap. In our tests on 207 iodides, pooled over methods from PBE and r²SCAN to hybrids and G₀W₀, it took 0.2 eV off the gap in the median, and up to 0.5."]}, "caution": "Some of these results are doubtful; see the notes after them.", "structure": {"cell": {"a": 8.859, "b": 4.136, "c": 10.776}, "sites": [["Sb", "4c", 0.1092, 0.25, 0.1291], ["Se", "4c", 0.3346, 0.25, 0.4602], ["I", "4c", 0.0288, 0.25, 0.6841]], "relaxed_in": "MS2", "starting_structure": "a measured one from the Crystallography Open Database", "before_relaxation": {"space_group": "Pnma", "cell": {"a": 8.698, "b": 4.127, "c": 10.412}, "sites": [["Sb", "4c", 0.1183, 0.25, 0.1285], ["Se", "4c", 0.3346, 0.25, 0.4518], ["I", "4c", 0.0156, 0.25, 0.6735]]}}, "values": {"volume_Å3_per_atom": 32.9, "density_g_per_cm3": 5.51, "formation_energy_eV_per_atom": -0.303, "band_gap_eV": 1.58, "least_direct_gap_eV": 1.62, "magnetic_order": "none"}, "measured": ["Measured at an unlisted temperature: a = 8.698 Å, b = 4.127 Å and c = 10.412 Å (Ibanez et al., Journal of Solid State Chemistry, 1983; COD 1008204). The relaxed volume is 5.6% larger. In the measured cell, the relaxed fractional coordinates put every atom within 0.16 Å of its measured place."], "notes_on_the_results": {"notes": ["Relaxed SbSeI: space group Pnma, 12 atoms in the primitive cell, 32.90 Å³ per atom, 5.51 g/cm³", "Neighbours: Sb has 3 Se (1 at 2.62 and 2 at 2.80 Å) and 2 I at 3.13 Å. Se has 3 Sb (1 at 2.62 and 2 at 2.80 Å). I has 2 Sb at 3.13 Å (83° apart). The shortest Sb–Sb distance is 3.97 Å.", "The strongest bonds, judged by their lengths, form chains, and the shortest contact between those is Se–I at 3.63 Å.", "Formation energy: −0.303 eV per atom, from rhombohedral Sb (space group R-3m), trigonal Se (space group P3_121) and solid I₂ (space group Cmce).", "Magnetism: no moments survive from a start with parallel spins.", "Band gap (MS2): 1.58 eV, indirect, from a point near k = (0.33, 0, 0) to a point near k = (0.4, 0, 0.43). At their nearest, the two edges' k-points lie 0.25 Å⁻¹ apart. The least direct gap is 1.62 eV, at a point near k = (0.23, 0, 0.29). Spin–orbit coupling, which is left out, may narrow this gap. In our tests on 207 iodides, pooled over methods from PBE and r²SCAN to hybrids and G₀W₀, it took 0.2 eV off the gap in the median, and up to 0.5. Here k is in the reciprocal axes of the conventional cell.", "With the PAW file Sb_sv_GW, MS2's forces can be rough on this run's grid, so the atoms' positions and the cell may be slightly off, and with them the gap and its edges' k-points."], "on_the_method": {"caveats": ["With the PAW file Sb_sv_GW, MS2's forces can be rough on this run's grid, so the atoms' positions and the cell may be slightly off, and with them the gap and its edges' k-points."]}}, "run_times": {"this_calculation": ["VASP, MS2 single point (12 atoms, 12 k-points, spin-polarised, light settings): 8.2 min on 4 vCPUs (AMD EPYC).", "The learned potential PET-OMat, finite-difference Hessian to precondition DFT's relaxation, 2 runs (12 atoms): 12 to 13 s each on 4 vCPUs.", "VASP, MS2 relaxation (12 atoms, 12 k-points, 9 steps): 23 min on 4 vCPUs (AMD EPYC).", "VASP, MS2 relaxation (12 atoms, 60 k-points, 9 steps): 14 min on 16 vCPUs (AMD EPYC).", "VASP, MS2 single point with band energies (12 atoms, 36 k-points, bands at 118 k-points): 10 min on 16 vCPUs (AMD EPYC).", "Together these used 8.6 vCPU-hours."]}}